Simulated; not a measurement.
{"formula": "CaSe", "space_group": "Fm-3m", "property": "the electronic and static permittivities, Born charges and optical vibrations at Γ", "method": {"name": "the dielectric response, starting from the crystal as relaxed in r²SCAN+D3", "program": "our DFT code", "run_in": "r²SCAN+D3", "as_run": ["Our DFT code calculated the response to a field and the vibrations at Γ by perturbation theory in r²SCAN+D3, for the relaxed crystal. The k-mesh may be coarse for the vibrations. It wasn't refined further, since a small error in their forces would change the static permittivity by under 4%."], "by_quantity": ["birefringence: r²SCAN+D3, of the electrons alone, at long wavelengths; in size", "refractive index: r²SCAN+D3, of the electrons alone, at long wavelengths"], "in_general": "Perturbation theory gives the electronic permittivity and, except in most magnets, the Born charges. Where it can't take the ground state's functional, another stands in. Harmonic vibrations give the ions' part. Against measurements, r²SCAN's electronic permittivity was typically 5% off (HSE06's 2%), at worst 31% high or 66% low, and the top frequency 3%. Across 120 crystals, r²SCAN's static permittivity was typically 4% off below 20, and 21% above. Our DFT code gives the electrons' response and force constants. A repeat uses VASP. Our own scripts take slopes where runs give only forces or Berry phases, impose symmetry and sum rules, find the modes, and apply Gonze and Lee's formulas."}, "caution": "Some of these results are doubtful; see the notes after them.", "structure": {"cell": {"a": 5.896}, "sites": [["Ca", "4a", 0, 0, 0], ["Se", "4b", 0.5, 0.5, 0.5]], "relaxed_in": "r²SCAN+D3", "starting_structure": "a measured one from the Crystallography Open Database"}, "values": {"electronic_permittivity": 5.12, "static_permittivity": 10.7, "refractive_index": 2.263, "birefringence": 0, "lowest_optical_vibration_at_Γ_in_cm⁻¹": 187, "highest_vibration_at_Γ_without_the_longitudinal_shift_in_cm⁻¹": 187, "highest_vibration_at_Γ_with_the_longitudinal_shift_in_cm⁻¹": 270}, "notes_on_the_results": {"notes": ["Our DFT code calculated the response to a field and the vibrations at Γ by perturbation theory in r²SCAN+D3, for the relaxed crystal. The k-mesh may be coarse for the vibrations. It wasn't refined further, since a small error in their forces would change the static permittivity by under 4%.", "Electronic permittivity ε∞, with the ions held: 5.12. Well below the gap and above the vibrations, the mean gives a refractive index of 2.263.", "Born charges in e, as means over directions: Ca +2.32, Se −2.32.", "Static permittivity, with the ions free and the cell held: 10.7. The ions' part comes from the vibration at 187 cm⁻¹, whose kinetic energy is 66% Ca and 34% Se.", "Optical vibrations at Γ, without the longitudinal shift, in cm⁻¹: 187* (×3). Those marked * are infrared-active. With the field that a long polar wave brings, the highest frequency in any direction is 270 cm⁻¹."]}, "run_times": {"this_calculation": ["Our DFT code, r²SCAN+D3 DFPT Γ-point phonons, permittivity and Born charges with their ground state (2 atoms, 6×6×6 k-mesh, 6×6×6 k-mesh for the field's response in a reduced basis): 24 s on 4 vCPUs (Intel Xeon)."]}}